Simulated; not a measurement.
{"formula": "PdH", "space_group": "Fm-3m", "property": "the elastic constants, and the bulk, shear and Young's moduli", "method": {"name": "small strains, starting from the crystal as relaxed in r²SCAN", "program": "VASP 6.6.1", "run_in": "r²SCAN", "as_run": ["VASP strained the relaxed crystal, in r²SCAN."], "in_general": "The cell is strained slightly along each independent direction, its atoms are relaxed, and the elastic constants are read from the stresses, in the ground state's own method and magnetic order. The moduli are Hill's means for a dense polycrystal at 0 K. They say how a perfect crystal gives at first, and nothing of when it yields or breaks. Our DFT code, VASP or ABINIT gives the forces and stresses, and our own scripts fit the constants to them. Outside our DFT code they also relax the atoms, and they correct VASP's stress for its cutoff."}, "notes": ["VASP strained the relaxed crystal, in r²SCAN."], "caution": "Some of these results are doubtful; see the notes after them.", "structure": {"cell": {"a": 4.102}, "sites": [["Pd", "4a", 0, 0, 0], ["H", "4b", 0.5, 0.5, 0.5]], "relaxed_in": "r²SCAN", "starting_structure": "a measured one from the Crystallography Open Database"}, "values": {"bulk_modulus_in_GPa": 187, "shear_modulus_in_GPa": 37, "Young's_modulus_in_GPa": 105}, "notes_on_the_results": {"notes": ["Elastic constants in GPa (atoms relaxed under strains of about 2%): C₁₁ = 209, C₁₂ = 176, C₄₄ = 63.3.", "A polycrystal, by Hill's mean: bulk modulus 187 GPa, shear modulus 37.3 GPa, Young's modulus 105 GPa, Poisson's ratio 0.41. The crystal is so anisotropic that the mean is only a rough guide, since Reuss's and Voigt's bounds put the shear modulus between 29.9 and 44.7 GPa."]}, "run_times": {"this_calculation": ["The learned potential PET-OMat, finite-difference Hessian to precondition DFT's relaxation, 2 runs (2 atoms): 1 s each on 4 vCPUs (Intel Xeon).", "VASP, r²SCAN relaxation in a fixed cell for the elastic constants, 2 runs (2 atoms, 28×28×28 k-mesh, 1 step): 2.2 to 3.0 min each on 16 vCPUs.", "Together these used 83 vCPU-minutes."]}}